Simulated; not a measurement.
{"formula": "VMo6", "space_group": "R-3m", "property": "orbital make-up of the electronic states", "method": {"name": "r²SCAN, with Löwdin's projections of the states", "program": "our DFT code", "known_error": "In our tests on 61 crystals, our DFT code and VASP agreed within 0.05 eV on a centre and 1 point on a share nine times in ten, but another choice of orbitals often changes a share by 10 to 60% of itself, and typically moves a centre by 0.1 eV, or by 0.3 for an early metal's d and 0.7 for a metal's p."}, "notes": ["Our DFT code projects the states on free atoms' orbitals, made orthogonal by Löwdin's method, and our own script averages over energy, so counts and shares are approximate.", "A shell's centre is the mean energy of the middle 80% of its filled states, over all its element's atoms, and its marks are the means around their 10% and 90% points. Its count includes its share of the bonds, so a formally empty shell has one too.", "Energies are from the Fermi level, and states are counted down to −17 eV. A shell may have gaps between its marks, so its centre is a mean and needn't be a level. Weight in a distant band can pull a mark far out, and the centre too.", "Densities of states are of both spins, and are converged to about 5%, except beside narrow peaks and in dips. Those at the Fermi level are averaged over about 0.1 eV, so beside a steep edge they take in its tail.", "The rest of the states lies in shells that aren't named, such as most elements' outer s, or in no orbital, as between the atoms. Most metals' empty p shells aren't projected on, so their neighbours' counts and shares take in part of that weight."], "structure": {"cell": {"a": 4.424, "c": 18.951}, "sites": [["V", "3a", 0, 0, 0], ["Mo", "6c", 0, 0, 0.1425], ["Mo", "6c", 0, 0, 0.2862], ["Mo", "6c", 0, 0, 0.4273]], "relaxed_in": "r²SCAN", "starting_structure": "a calculated one from the Alexandria database"}, "values": {"filled_shells": {"V 3d": {"electrons_per_atom": 3.8, "centre_eV": -1.93, "lower_mark_eV": -3.9, "upper_mark_eV": -0.6}, "Mo 4d": {"electrons_per_atom": 5.2, "centre_eV": -2.82, "lower_mark_eV": -4.6, "upper_mark_eV": -1.0}}, "states_at_the_fermi_level_per_eV_per_atom": 0.5, "mean_states_per_eV_per_atom_in_ranges_from_the_fermi_level": {"−1.5 to 0 eV": 0.83, "−0.3 to 0 eV": 0.47, "0 to 0.3 eV": 0.53, "0 to 1.5 eV": 0.88}, "shares_at_the_fermi_level_percent": {"Mo 4d": 67, "V 3d": 18, "the rest": 15}, "states_at_the_fermi_level_per_eV_per_atom_of_its_element": {"V 3d": 0.62, "Mo 4d": 0.39}}, "ground_state": {"method": "r²SCAN", "program": "our DFT code", "energy_above_hull_meV_per_atom": 2, "magnetic_order": "none"}, "notes_on_the_results": {"notes": ["Within 1.5 eV of the Fermi level the density of states, per eV and atom and averaged over about 0.1 eV, is highest (1.60) at the lower end of that range. Within 1.5 eV of the Fermi level it is lowest (0.47) at −0.15 eV."]}, "run_times": {"this_property": ["Our DFT code, r²SCAN single point with density of states (7 atoms, 10×10×10 k-mesh, 18×18×18 k-mesh for the density of states): 22 s on 16 vCPUs (AMD EPYC)."]}}